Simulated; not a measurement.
{"formula": "Tl2Rh2US6", "space_group": "C2/m", "property": "electric field gradients and quadrupole couplings", "method": {"name": "r²SCAN", "program": "dft", "known_error": "In our tests on 74 crystals, none a known magnet or with a U, 83 quadrupole couplings lay typically 10% from the measured ones, but small ones can be far off, and in four salts with nearly degenerate d orbitals Fe's Mössbauer splittings were mostly 1.6 to 3 times too large."}, "notes": ["The gradients are for atoms at rest. Vzz is the tensor's principal value of largest size. A coupling is the size of eQVzz/h, for the isotope's tabulated quadrupole moment Q (Stone, IAEA, INDC(NDS)-0833, 2021). A site's number counts its element's sites in the structure's order.", "Spin–orbit coupling is left out, which can move the gradients at and beside Tl and U. In our tests it moved some heavy elements' by next to nothing, and Bi's in Bi₂Se₃ by over half.", "We haven't compared a gradient at Tl with measurement, so the known error doesn't cover it.", "The remaining notes are on the crystal's structure and ground state.", "A partly filled 5f shell has several states in r²SCAN, and a calculation can end in one that is up to 0.1 eV per atom above the lowest, with another gap and another ranking of the magnetic orders.", "The ground state's moments on uranium are the spins alone, without the orbital moments that spin–orbit coupling brings. The real moments on uranium, and their order, may be quite different, or they may vanish.", "r²SCAN puts the filled 5f levels of uranium too high and the empty ones too low, so the real gap may be much wider than r²SCAN's.", "r²SCAN can choose the wrong magnetic order, or give one to a crystal that really has none."], "caution": "Some of these results are doubtful; see the notes after them.", "structure": {"cell": {"a": 6.13, "b": 10.824, "c": 7.907, "beta": 103.58}, "sites": [["Tl", "4g", 0, 0.1554, 0], ["Rh", "4h", 0, 0.3343, 0.5], ["U", "2c", 0, 0, 0.5], ["S", "4i", 0.315, 0, 0.3171], ["S", "8j", 0.2361, 0.1836, 0.6825]], "relaxed_in": "r²SCAN", "starting_structure": "a calculated one from the Alexandria database"}, "values": {"sites": {"Tl": {"Vzz_1e21_V_per_m2": -14.9, "asymmetry": 0.16}, "Rh": {"Vzz_1e21_V_per_m2": -1.36, "asymmetry": 0.92}, "U": {"Vzz_1e21_V_per_m2": null}, "S1": {"Vzz_1e21_V_per_m2": -11.3, "asymmetry": 0.21, "Vzz_axis": "towards a neighbouring U", "isotope": "33S", "quadrupole_coupling_size_MHz": 18.9, "highest_NQR_line_MHz": 9.53}, "S2": {"Vzz_1e21_V_per_m2": -9.87, "asymmetry": 0.3, "Vzz_axis": "towards a neighbouring U", "isotope": "33S", "quadrupole_coupling_size_MHz": 16.6, "highest_NQR_line_MHz": 8.4}}}, "ground_state": {"method": "r²SCAN", "program": "dft", "energy_above_hull_meV_per_atom": 30, "magnetic_order": "antiferromagnetic"}, "notes_on_the_results": {"notes": ["In 10²¹ V/m², Vzz comes out as +7.84 (asymmetry 0.86) at U. That isn't given as a value, since the f shell may be partly filled, and this calculation can't be relied on for which of its orbitals are filled.", "By Löwdin's projections, S1's p orbital along the axis of Vzz holds 1.63 electrons, and the two across it 1.42 each on average; S2's p orbital along the axis of Vzz holds 1.59 electrons, and the two across it 1.43 each on average. These counts move charge from anions to cations, so they compare only between sites with like neighbours, and to about 0.03 electron. In our tests such counts followed large changes of a gradient, but not always those of about 10%.", "The gradients are those of the magnetic state, whose order, uneven filling of the orbitals or slight distortion can give a site a gradient or an asymmetry that the structure's symmetry forbids. Where it makes a site's atoms differ, the largest is given. Vzz runs from −9.87 to −9.45 at S2. An NQR line leaves out the hyperfine field of that order, which would split it.", "Where the asymmetry is near 1, Vzz's sign and axis say little."]}, "run_times": {"this_property": ["r²SCAN single point with electric field gradients (22 atoms, 192 k-points, spin-polarised): 4.8 min on 16 vCPUs (Intel Xeon).", "r²SCAN single point (22 atoms, 192 k-points, spin-polarised): 4.8 min on 16 vCPUs (Intel Xeon).", "Together these used 2.6 vCPU-hours."]}}